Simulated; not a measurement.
{"film": "TiSi2", "face": "C54-TiSi₂(131)", "precursor": "TiI4", "co_reactants": ["SiH4"], "about": "A calculated cycle of thermal atomic layer deposition (ALD), in growth on one face of the film itself, so it says nothing of nucleation on another material. Its values are calculated, and use a measurement only where they say so. The precursor and the process may never have been tried, and volatility wasn't calculated. * marks an adsorbed species, (g) a gas and (s) a solid. Formulas show which atoms are joined, and no multiple bonds.", "caveat": "In rev-vdW-DF2's tests of this slab with Cl, CO and an adatom, a finer k-mesh than the energies' moved an energy of adsorption by up to 0.01 eV (0.8%), a wider cell (where the site was the same) by 0.008 eV (0.5%), and more held layers by 0.01 eV (0.7%), where the percentages are of those energies' mean size. By rev-vdW-DF2's static energies this ending would take up more Si even at the film's Si-poor limit, so a lone fragment here binds to a face that would probably be partly covered. The film is taken to be this form of the crystal, though it may grow in another, or be amorphous.", "series": ["Thermal ALD on C54-TiSi₂(131) with SiH4, in which the metal's precursor changes", "Thermal ALD on C54-TiSi₂(131) from TiI4, in which the co-reactant changes", "Thermal ALD from TiI4 and SiH4, in which the film or its face changes"], "conditions": "TiI4 at 10 Pa for 2 s, then SiH4 at 100 Pa for 10 s, each followed by 5 s in vacuum.", "method": {"slab": "The slab was cut from the crystal at rev-vdW-DF2's lattice (a = 4.805, b = 8.267, c = 8.541 Å), and is 7.5 Å thick, with its lowest 50% of atoms held and Si and Ti outermost. In rev-vdW-DF2 its surface energy is 10% above that of the lowest face that was tried, (111), at chemical potentials midway between those of the film's equilibria with its two neighbouring solids.", "dft": "Plane-wave PAW DFT in our DFT code. Each adsorbed fragment and each step was calculated alone on a slab about 11 to 14 Å wide. Learned potentials proposed poses and paths, and rev-vdW-DF2 gave the structures and the adsorbates' harmonic vibrations. r²SCAN+rVV10, optB88-vdW and RPBE are single points on those. optB88-vdW is close kin to rev-vdW-DF2, so their agreement shows little. RPBE has no dispersion, and can leave a molecule unbound on those structures, which acts as a false barrier to its landing, so its kinetics means little for bulky precursors.", "network": "The steps were listed by rule: the loss of each ligand, the scissions of small fragments, chosen transfers of H and of ligands, and the ways to volatile products. A step outside that list may be faster. A metal complex or silane that any of our cycles doses is taken only in the pose in which it lands, even where a step makes it on the face. Some have a form that is lower by 0.2 to about 2 eV, so such a step can be far too slow.", "rates": "Harmonic transition-state theory, on the adsorbates' own modes less a saddle's lowest, with those under 50 cm⁻¹ raised to that, and ideal gases with their full entropy. There's no tunnelling, and equivalent paths count once. Diffusion and a molecule's landing in its adsorbed state are assumed to have no barrier. An atom joins or leaves a solid, with no barrier, as a bare adatom. On a flat face a lone one usually lies well above the solid, so the last ligand may leave more easily at a real step or island. A metal atom can also do so with one of the face's O, as at a kink, and in a further run with one halogen. Either can give etching, which may or may not be real. Where DFT's layers of a compound film's own elements, or of Al or Zn, gather into islands, atoms also pass straight between those and the solids, which can speed etching as well as growth, though a step's values are a lone adatom's. Other atoms first have to leave theirs.", "simulation": "Our own mean-field rate equations, with 15 sites a nm² and nothing fitted to measurements, ran from the clean face for up to 100 cycles. Residues can go on building up for thousands, so even a growth that isn't marked as still changing may later fall, or stop. By-products never return, one with a metal, Si or B but no C or H leaves no faster than its vapour pressure in that functional allows (where it isn't also a reactant, and the calculated solids and 100 Pa of O2 can make it up; RPBE's is often many powers of ten above the others', and can give false etching), and the face keeps its structure. In a cycle, residues stay on top and block the face, and a solid that their chemical potentials favour is only noted. The precursor was also run by itself, on the steps that all its cycles on this face share, and once more with its metal's carbides, nitrides, oxides and phosphides free to grow and one atomic layer of the film within reach. Any carbon of its own can also become graphite, with no barrier, in a third such run, and in no other. In those three its own O, and its N except on a nitride, are crowded as its other fragments are. No other solid has a surface of its own, so the model can miss the growth of an oxide that ends a real window. The cycles ended sooner only where they repeated exactly, or were very slow to integrate. Any others are marked as still changing if their deposit varied by over 5% plus 0.005 atoms a nm² in the last 30, unless they swing. A swing's mean can depend on the time steps. The metal and each calculated compound of the film's two elements can grow, with no barrier to nucleation or to mixing, though a bare metal atom reaches a compound only through its pure solid, and one atomic layer of the earlier film can react in each cycle, or in the whole of a reactant's run by itself. Many windows rest on that depth. Si or B that nothing takes up stays adsorbed, so its dose limits itself by assumption. Bare foreign adatoms that are under 1e-20 a site name no solid, unless the face also holds islands of them, or bare carbon chains. A gas whose solids weren't calculated is assumed to have another halide's vapour pressure: TiI3 takes TiBr3's. In rev-vdW-DF2 at 300 °C, 37 pairs of one metal's like chlorides, bromides and iodides, of which at least one was under 100 Pa, differed by a mean 0.8 powers of ten (6% of the free energy of vaporisation), and Mo's and Rh's fluorides by up to 4.", "crowding": "A fragment's binding weakens as in DFT's layers of it, or of one with the same two or more atoms other than H, and steeply beyond the densest, which a small cell can make too sharp for a large ligand. Any other, and NH3, is raised by the layer's spreading pressure times its van der Waals footprint, and if it's volatile by at most its binding. Any attraction in DFT's layers is left out, unless single atoms gather into islands. A gas with a calculated vapour pressure counts as volatile above 1e-4 Pa, a sharp switch that can itself start or stop the growth. Only this cycle's own layers lend their curves, so another cycle on this face may crowd the same fragment differently. A molecule that may lie on top of the layer takes almost no room, so one that evaporates slowly can pile up past a layer. A metal complex's saddle is raised as its reactants are, and any other by the mean of its two sides. There are no hydrogen bonds between unlike species, so NH3 and H2O are hindered too much. In 5678 of our rev-vdW-DF2 calculations of a fragment or a saddle in a layer of another, made after this rule was chosen, the mean rise was 0.52 eV, and 0.80 eV by this rule, whose mean error was 0.50 eV (77% of the rises' mean size). 40% of those layers were of O, CO, Cl or F, and 75% on pure metals. A full layer can jam, since a step's products need their whole size in it, which can give a false lack of growth. Growth can be very sensitive to those sizes: making one residue 7% smaller cut one cycle's a hundredfold, and giving fragments that differ only in H their own sizes, in place of one, moved some onsets by over 200 K, in several functionals alike. The model also assumes that H crowds only H, that bare metal atoms crowd only each other, that a co-reactant's own O, N, halogen, Si, B, Al or Zn species crowd only each other (but for O beside a halide or oxide precursor), and that all the rest crowd each other. In DFT's layers those groups do crowd each other. The assumption stands in for a real layer's defects and for reactions on top of it, so the groups' amounts can add up to more than a real face holds. One further run has a single group."}, "checks_against_measurements": ["This model missed our pass mark against published processes (70% of each outcome right, and temperatures within 50 K, better than guessing their median and 75% in order). So did an earlier version, whose cases guided its changes. It ran at its own doses, on flat faces, and is fitted to no case, but wasn't built blind to any. Growth counted, self-limited or not, at any temperature that the paper tried, unless one foreign solid stayed favoured. The figures are rev-vdW-DF2's. Its new cases are too few for a pass. Of 6 processes that grew the metal, it grew it in 3, but all of those are just old cases with one more dose. In 6 that grew an oxide or a nitride, it grew no metal, but nothing else either. For 7 precursors, its temperatures of decomposition were a mean 219 K from the published ones (42% of the absolute temperature; +162 K with its sign), or 120 K (23%; +40 K) if their carbon can become graphite, against 85 K for guessing their median. Many of the published ones are only upper bounds, and one is disputed. On the old cases, which are no test of the changes, it grew the metal in 19 of the 24 that did (RPBE in 4, and rev-vdW-DF2 in 2 if every adsorbate crowds every other), and wrongly in 3 of the 11 that didn't. It was off by 78 K (16%; +58 K) in 18 lowest reported temperatures of growth, against 47 K for guessing, and by 267 K (50%; +255 K) in 8 of decomposition, or 126 K (24%; +37 K) with graphite, against 86 K. Temperatures outside 50 to 650 °C count as those ends, and without graphite 9 of the 15 precursors didn't decompose below 650 °C. Most of the processes that grew the metal burn the ligands of Ru, Rh or Ir, and none confirms the model's growth from a chloride, or of a silicide or an aluminide.", "The model also missed our pass mark on published processes for Co, Cu, Ni, Pt, W and four nitrides, with no silicide or aluminide among them. They were listed beforehand, but the model was then changed after runs on closely related cycles, and a few weren't calculated. In rev-vdW-DF2 it grew the metal in 13 of 15 that did (7 if every adsorbate crowds every other, and 4 in RPBE), though two of those were only a Cu precursor's own decomposition. The count stayed at 13 until more of nitrogen's steps were added, which made it 14, but that came after these results had been seen, so the gain is no test. It grew the metal in just 2 of 12 more that had been set aside as poorer tests. It grew a conducting nitride in 2 of 10 that did, and only from 450 °C. Of 28 that gave an oxide, another nitride or nothing, it wrongly grew the conductor in 11 (4 with that crowding), and nothing in 14. With O₂ or O₃ as the only co-reactant, all 12 processes of Co, Cu, Ni and W really gave oxides, but it gave the metal in 7. It was off by a mean 122 K (23% of the absolute temperature; +89 K with its sign) in 11 lowest reported temperatures of growth, most of all on the nitrides, against 79 K for guessing their median. In 11 temperatures of decomposition, many only bounds and none on Cu or Ni, it was off by 264 K (51%; +264 K), or 135 K (26%; +84 K) with graphite, against 66 K. Those figures count as 650 °C the 2 that didn't grow below that, and the 7 that didn't decompose (1 with graphite).", "Against the tabulated enthalpies of 26 whole reactions of 12 precursors (halides, carbonyls and RuO₄), for each molecule of precursor, the mean absolute error was 1.57 eV (47% of the mean size) in rev-vdW-DF2, 1.59 (47%) in r²SCAN+rVV10, 1.94 (57%) in optB88-vdW and 1.76 (52%) in RPBE. Every one was too far uphill in every method, so the methods' spread doesn't show this error. VASP repeated three of them in all but RPBE, and was a further 0.05 to 0.36 eV uphill (2% to 13% of the error). In rev-vdW-DF2, 93 differences between them of over 0.3 eV (5.1 on average) were 15% off, and 95% had the right sign. So rev-vdW-DF2 missed our pass mark (0.5 eV and 15%). For 3 that burn two precursors' ligands, the mean absolute error was 5.53 eV (8.9% of the mean size) in rev-vdW-DF2, 4.46 (7.1%) in r²SCAN+rVV10, 5.67 (9.1%) in optB88-vdW and 4.88 (7.8%) in RPBE. So rev-vdW-DF2 missed our pass mark (the same).", "Against 15 barriers of small molecules on Ru, Rh, Ir and NiAl, derived from measurements (three are those of functionals that match molecular beams, one of them RPBE), the mean absolute error was 0.41 eV (46% of the mean size) in rev-vdW-DF2, 0.50 (55%) in r²SCAN+rVV10, 0.35 (39%) in optB88-vdW and 0.16 (18%) in RPBE. On average rev-vdW-DF2 put the 7 from the gas 0.56 eV (77%) too low, the 5 splittings on the surface 0.29 eV (31%) too low and the 3 recombinations 0.28 eV (22%) too high. In rev-vdW-DF2, 29 differences between them of over 0.2 eV (0.87 on average) were 58% off, and 86% had the right sign. So rev-vdW-DF2 missed our pass mark (0.2 eV and 25%, with differences under 50% off and 85% right in sign). RPBE met it. Trends between faces are barely tested. No measured case had a halogen, a precursor or a large ligand, or was on Mo or a silicide.", "Against 9 binding energies of H, O and small molecules on Ru, Rh and Ir, derived from measurements, the mean absolute error was 0.33 eV (29% of the mean size) in rev-vdW-DF2, 0.49 (43%) in r²SCAN+rVV10, 0.33 (29%) in optB88-vdW and 0.29 (25%) in RPBE. In rev-vdW-DF2, all of them were too strong. RPBE's error is mostly that of NH₃ and two alkanes, which it binds too weakly or not at all. In rev-vdW-DF2, 7 differences between them of over 0.2 eV (0.61 on average) were 25% off, and 100% had the right sign. So rev-vdW-DF2 missed our pass mark (0.2 eV and 25%, with differences under 50% off and 85% right in sign). Trends between faces are barely tested. No measured case had a halogen, a precursor or a large ligand, or was on Mo or a compound."], "this_network": {"fragments": 25, "steps": {"with a saddle": 24, "with no saddle on their lowest proposed path": 6, "with an estimated top": 1, "dropped, since a fragment of theirs falls apart by itself": 2, "left out for want of a value": 1}, "layers": 6, "left_out": ["SiI* + H* → HI* + Si*"]}, "how_steps_are_given": "Each functional's list is the reaction energy and the barrier (electronic, in eV), and log10 of the rate constant per second at 200, 300 and 400 °C. All are for the bare face, and count from reactants that lie apart, so crowding changes them. A rate is the constant times each reactant's coverage, and a landing's is for one site at its dose's pressure. The bonds and the prefactor are rev-vdW-DF2's, and the prefactor goes with the electronic barrier at 300 °C. The lists of fastest steps rank only scissions, chosen transfers and desorption, and not additions or most other reverse steps, which may be faster.", "cycle": {"simulation": "rev-vdW-DF2's at 375 °C", "outcome": "self-limited growth", "its last cycle's balance for each Ti atom, to two figures, without traces but with side reactions, which an endless supply of gas can make huge": "1.2 TiI4(g) + 3.8 SiH4(g) → TiSi2(s) + 0.24 TiI3(g) + 0.37 SiI4(g) + 1.3 SiI2(g) + 0.14 SiH3I(g) + 7.4 H2(g)", "doubt": "For its gases to leave at 375 °C, the model's crowding has to weaken their binding: SiI4's by at least 2.0 eV and TiI3's by at least 2.1 eV. On a real face they may stay, or react in another way.", "route": "One closed route along that cycle's net flows, for one unit of TiSi2. Others run beside it, so its net reaction needn't be the balance.", "net": {"reaction": "TiI4(g) + 4 SiH4(g) → TiSi2(s) + 2 SiI2(g) + 8 H2(g)", "electronic energy, and free energy at 200, 300 and 400 °C with each gas at 1 bar, in eV": {"rev-vdW-DF2": [2.23, -0.85, -1.43, -2.02], "r²SCAN+rVV10": [3.1, 0.02, -0.56, -1.15], "optB88-vdW": [2.8, -0.28, -0.85, -1.45], "RPBE": [2.75, -0.34, -0.91, -1.51]}, "agreement": "The functionals agree on the sign at 300 °C, where they differ by up to 0.87 eV, or 93% of its mean size.", "by_other_methods": {"about": "Enthalpy at 298 K, partly from measurement. The gases and the solid's free atoms are in each method, in Gaussians, with rev-vdW-DF2's vibrations. The atoms condense by their elements' measured enthalpies of sublimation (CRC Handbook, 2000), and a compound forms from its elements in rev-vdW-DF2. It has no spin–orbit coupling, whose lowering of a heavy atom would put deposition further downhill. No rate or simulation uses it. Against the tabulated enthalpies of 12 reductions of gaseous halides and oxides by H₂, the mean absolute error was 0.46 eV (20% of the mean size) in ωB97M-V, 0.55 (23%) in ωB97M(2) and 0.35 (15%) in CCSD(T). So ωB97M-V missed our pass mark (0.5 eV and 15%). On the 26 reactions by which the slabs' methods were checked, the mean absolute error was 0.72 eV (21% of the mean size) in ωB97M-V, 0.85 (25%) in ωB97M(2) and 0.32 (9.4%) in CCSD(T). On the 3 that burn ligands, the mean absolute error was 1.68 eV (2.7% of the mean size) in ωB97M-V, 1.68 (2.7%) in ωB97M(2) and 0.32 (2.1%) in CCSD(T) (on the 1 that gave a value). No scored case had Rh or Ir.", "enthalpy_at_25_°C_eV": {"CCSD(T)": 2.06, "ωB97M-V": 1.37, "ωB97M(2)": 2.41}}}, "doses": [{"dose": "TiI4", "sum": "TiI4(g) + 4 Si* → TiSi2(s) + 2 SiI2(g)", "steps": [{"step": "TiI4(g) → TiI4*", "rev-vdW-DF2": [-4.06, 0.0, 3.5, 3.5, 3.5], "r²SCAN+rVV10": [-4.24, 0.0, 3.5, 3.5, 3.5], "optB88-vdW": [-3.95, 0.0, 3.5, 3.5, 3.5], "RPBE": [-1.98, 0.0, 3.5, 3.5, 3.5]}, {"step": "TiI4* → TiI3* + I*, with no saddle by assumption", "note": "Many starts of TiI4* fell apart as they relaxed on the learned potential PET-MAD, so the simulation lets it split and rejoin with no saddle, beside any path that has one. DFT didn't test that.", "reaction_energy_eV": {"rev-vdW-DF2": -0.58, "r²SCAN+rVV10": -0.61, "optB88-vdW": -0.66, "RPBE": -0.87}}, {"step": "TiI3* → TiI2* + I*", "rev-vdW-DF2": [-0.24, 0.16, 10.8, 11.1, 11.4], "r²SCAN+rVV10": [-0.24, 0.15, 10.9, 11.2, 11.4], "optB88-vdW": [-0.33, 0.14, 11.1, 11.3, 11.5], "RPBE": [-0.48, 0.1, 11.5, 11.7, 11.8], "bonds_at_the_saddle": "Ti–I 3.61 Å", "log10_prefactor": 12.6}, {"step": "TiI2* → TiI* + I*", "rev-vdW-DF2": [0.66, 0.76, 4.4, 5.8, 6.8], "r²SCAN+rVV10": [0.69, 0.82, 3.7, 5.2, 6.3], "optB88-vdW": [0.64, 0.77, 4.3, 5.8, 6.8], "RPBE": [0.63, 0.76, 4.4, 5.8, 6.8], "bonds_at_the_saddle": "Ti–I 4.04 Å", "log10_prefactor": 12.5}, {"step": "TiI* → Ti* + I*", "rev-vdW-DF2": [0.69, 0.69, 4.8, 6.1, 7.0], "r²SCAN+rVV10": [0.78, 0.78, 4.1, 5.5, 6.5], "optB88-vdW": [0.67, 0.68, 4.9, 6.2, 7.1], "RPBE": [0.69, 0.69, 4.8, 6.1, 7.0], "bonds_at_the_saddle": "Ti–I 3.93 Å", "log10_prefactor": 12.2}, {"step": "Si* + I* → SiI*", "times": "2", "note": "Its lowest proposed path had no saddle. Any further barrier is the height of a pose on that path over the lowest one.", "rev-vdW-DF2": [0.51, 0.51, 7.5, 8.6, 9.3], "r²SCAN+rVV10": [0.52, 0.52, 7.4, 8.5, 9.2], "optB88-vdW": [0.56, 0.56, 7.0, 8.1, 8.9], "RPBE": [0.53, 0.54, 7.3, 8.4, 9.1], "log10_prefactor": 13.1}, {"step": "SiI* + I* → SiI2*", "times": "2", "note": "In DFT further bonds parted beyond its top.", "rev-vdW-DF2": [1.29, 1.29, -0.7, 1.7, 3.5], "r²SCAN+rVV10": [1.4, 1.4, -1.9, 0.8, 2.7], "optB88-vdW": [1.26, 1.26, -0.4, 2.0, 3.8], "RPBE": [1.21, 1.21, 0.1, 2.4, 4.1], "bonds_at_the_saddle": "Si–I 2.84 Å", "log10_prefactor": 13.1}, {"step": "SiI2* → SiI2(g)", "times": "2", "rev-vdW-DF2": [3.09, 3.09, -14.7, -9.2, -5.3], "r²SCAN+rVV10": [3.36, 3.36, -17.6, -11.5, -7.3], "optB88-vdW": [3.09, 3.09, -14.7, -9.2, -5.3], "RPBE": [2.15, 2.15, -4.7, -0.9, 1.7], "log10_prefactor": 18.0}, {"step": "Ti* → Ti(s)", "reaction_energy_eV": {"rev-vdW-DF2": -0.28, "r²SCAN+rVV10": -0.21, "optB88-vdW": -0.27, "RPBE": -0.27}}, {"step": "1/2 Ti(s) + Si* → 1/2 TiSi2(s)", "times": "2", "reaction_energy_eV": {"rev-vdW-DF2": -0.21, "r²SCAN+rVV10": -0.22, "optB88-vdW": -0.13, "RPBE": -0.18}}]}, {"dose": "SiH4", "sum": "4 SiH4(g) → 8 H2(g) + 4 Si*", "steps": [{"step": "SiH4(g) → SiH4*", "times": "4", "rev-vdW-DF2": [-1.11, 0.0, 5.2, 5.1, 5.1], "r²SCAN+rVV10": [-1.18, 0.0, 5.2, 5.1, 5.1], "optB88-vdW": [-1.02, 0.0, 5.2, 5.1, 5.1], "RPBE": [-0.44, 0.0, 5.2, 5.1, 5.1]}, {"step": "SiH4* → SiH3* + H*", "times": "4", "rev-vdW-DF2": [-0.57, 0.07, 12.8, 12.9, 13.0], "r²SCAN+rVV10": [-0.65, 0.09, 12.7, 12.8, 12.9], "optB88-vdW": [-0.52, 0.09, 12.6, 12.7, 12.8], "RPBE": [-0.57, 0.06, 12.9, 13.0, 13.0], "bonds_at_the_saddle": "Si–H 2.00 Å", "log10_prefactor": 13.5}, {"step": "SiH3* → SiH2* + H*", "times": "4", "rev-vdW-DF2": [-0.07, 0.37, 9.9, 10.6, 11.0], "r²SCAN+rVV10": [-0.07, 0.4, 9.7, 10.3, 10.8], "optB88-vdW": [-0.06, 0.36, 10.0, 10.7, 11.1], "RPBE": [-0.03, 0.41, 9.5, 10.2, 10.7], "bonds_at_the_saddle": "Si–H 2.75 Å", "log10_prefactor": 13.8}, {"step": "SiH2* → SiH* + H*", "times": "4", "rev-vdW-DF2": [0.02, 0.31, 10.5, 11.0, 11.4], "r²SCAN+rVV10": [0.13, 0.35, 10.1, 10.7, 11.1], "optB88-vdW": [0.03, 0.34, 10.2, 10.7, 11.2], "RPBE": [0.09, 0.32, 10.4, 10.9, 11.3], "bonds_at_the_saddle": "Si–H 2.15 Å", "log10_prefactor": 13.7}, {"step": "SiH* → Si* + H*", "times": "4", "rev-vdW-DF2": [-0.06, 0.19, 11.5, 11.9, 12.1], "r²SCAN+rVV10": [-0.04, 0.22, 11.2, 11.6, 11.8], "optB88-vdW": [-0.04, 0.22, 11.2, 11.6, 11.8], "RPBE": [-0.04, 0.19, 11.6, 11.9, 12.1], "bonds_at_the_saddle": "Si–H 1.98 Å", "log10_prefactor": 13.5}, {"step": "2 H* → H2*", "times": "8", "rev-vdW-DF2": [0.09, 0.53, 7.7, 8.7, 9.4], "r²SCAN+rVV10": [0.08, 0.51, 8.0, 8.9, 9.5], "optB88-vdW": [0.07, 0.58, 7.2, 8.2, 9.0], "RPBE": [0.02, 0.5, 8.0, 8.9, 9.6], "bonds_at_the_saddle": "H–H 1.12 Å", "log10_prefactor": 13.3}, {"step": "H2* → H2(g)", "times": "8", "rev-vdW-DF2": [0.39, 0.39, 10.4, 10.9, 11.3], "r²SCAN+rVV10": [0.43, 0.43, 9.9, 10.5, 11.0], "optB88-vdW": [0.38, 0.38, 10.4, 11.0, 11.3], "RPBE": [0.17, 0.17, 12.7, 12.8, 12.9], "log10_prefactor": 14.3}]}]}, "competing_reactions": {"fastest_steps_of_each_reactant_and_ligand": {"TiI4*": [{"step": "TiI4* → TiI3* + I*", "rev-vdW-DF2": [-0.58, 0.04, 12.2, 12.2, 12.3], "r²SCAN+rVV10": [-0.61, 0.05, 12.1, 12.2, 12.2], "optB88-vdW": [-0.66, 0.01, 12.5, 12.5, 12.5], "RPBE": [-0.87, 0.0, 12.6, 12.6, 12.6], "bonds_at_the_saddle": "Ti–I 3.20 Å", "log10_prefactor": 12.6}, {"step": "TiI4* + H* → TiI3* + HI*", "note": "Its lowest proposed path only rose, with no saddle, so the barrier is a lower bound for that path.", "rev-vdW-DF2": [0.93, 1.32, 0.3, 2.7, 4.4], "r²SCAN+rVV10": [0.97, 1.34, 0.1, 2.6, 4.3], "optB88-vdW": [0.89, 1.3, 0.5, 2.9, 4.5], "RPBE": [0.57, 1.15, 2.1, 4.2, 5.6], "log10_prefactor": 14.3}, {"step": "TiI4* + SiH3* → TiI3* + SiH3I*", "rev-vdW-DF2": [0.52, 1.29, -1.2, 1.3, 3.1], "r²SCAN+rVV10": [0.65, 1.56, -4.0, -1.0, 1.1], "optB88-vdW": [0.43, 1.19, 0.0, 2.3, 3.9], "RPBE": [0.3, 1.21, -0.3, 2.1, 3.7], "bonds_at_the_saddle": "Ti–I 3.04 Å, I–Si 3.00 Å", "log10_prefactor": 12.7}, {"step": "TiI4* → TiI4(g)", "rev-vdW-DF2": [4.06, 4.06, -24.5, -17.2, -12.1], "r²SCAN+rVV10": [4.24, 4.24, -26.5, -18.8, -13.4], "optB88-vdW": [3.95, 3.95, -23.3, -16.2, -11.2], "RPBE": [1.98, 1.98, -2.4, 1.1, 3.5], "log10_prefactor": 18.5}], "SiH4*": [{"step": "SiH4* → SiH3* + H*", "values": "as above"}, {"step": "SiH4* → SiH4(g)", "rev-vdW-DF2": [1.11, 1.11, 4.5, 6.4, 7.8], "r²SCAN+rVV10": [1.18, 1.18, 3.7, 5.8, 7.2], "optB88-vdW": [1.02, 1.02, 5.5, 7.2, 8.5], "RPBE": [0.44, 0.44, 11.6, 12.3, 12.8], "log10_prefactor": 16.2}, {"step": "SiH4* + I* → SiH3* + HI*", "rev-vdW-DF2": [0.95, 2.36, -10.1, -5.8, -2.8], "r²SCAN+rVV10": [0.93, 2.59, -12.7, -7.9, -4.6], "optB88-vdW": [1.04, 2.35, -10.1, -5.8, -2.8], "RPBE": [0.87, 2.35, -10.0, -5.8, -2.7], "bonds_at_the_saddle": "Si–H 2.94 Å, H–I 1.66 Å", "log10_prefactor": 14.9}]}, "the_precursor_alone": {"about": "One dose and purge of the precursor on the clean face at 400 °C, in rev-vdW-DF2's simulation.", "gases_given_off_less_taken_up_per_nm2": {"TiI4(g)": -3.5, "TiI3(g)": 1.2}, "left_on_each_nm2": {"SiI*": 4.1, "I*": 2.2, "TiI2*": 0.92, "TiI3*": 0.67, "Si*": 0.29}, "doubt": "For its gases to leave at 400 °C, the model's crowding has to weaken their binding: TiI3's by at least 2.0 eV. On a real face they may stay, or react in another way.", "one_of_its_routes": "TiI4(g) → TiI3(g) + I*", "steps": [{"step": "TiI4(g) → TiI4*", "values": "as above"}, {"step": "TiI4* → TiI3* + I*, with no saddle by assumption", "values": "as above"}, {"step": "TiI3* → TiI3(g)", "rev-vdW-DF2": [4.66, 4.66, -30.2, -21.8, -15.9], "r²SCAN+rVV10": [4.65, 4.65, -30.1, -21.7, -15.8], "optB88-vdW": [4.57, 4.57, -29.2, -21.0, -15.2], "RPBE": [2.96, 2.96, -12.1, -6.8, -3.1], "log10_prefactor": 19.2}]}, "by_thermodynamics": {"about": "Each reactant's most favourable overall reaction by itself or with the film, whatever its rate, among the calculated solids and this network's gases, by rev-vdW-DF2's free energy at 300 °C.", "TiI4": "none", "SiH4": {"reaction": "SiH4(g) → Si(s) + 2 H2(g)", "electronic energy, and free energy at 200, 300 and 400 °C with each gas at 1 bar, in eV": {"rev-vdW-DF2": [-0.24, -0.74, -0.84, -0.94], "r²SCAN+rVV10": [-0.18, -0.69, -0.78, -0.88], "optB88-vdW": [-0.2, -0.7, -0.8, -0.9], "RPBE": [0.0, -0.51, -0.6, -0.7]}, "agreement": "The functionals agree on the sign at 300 °C, where they differ by up to 0.24 eV, or 32% of its mean size."}}, "decomposition_in_the_gas": {"method": "Single points in Gaussian bases in our DFT code, on PBE0-D3(BJ) structures, for the single steps that a search with the learned potential OrbMol-v2 found likeliest. Saddles have transition-state theory's rates, and bonds that break without one a ceiling, from rejoining at every collision. The rates are for 10 Pa of the vapour in 100 Pa of N2, and are forward ones alone, so less is lost where the products rejoin. Surfaces, chains and routes of several steps aren't counted, and can be far faster. Against 5 measured rates of silanes' and aluminium alkyls' eliminations at high pressure, the rates were off by a mean factor of 18.1 in ωB97M-V, 19.8 in PBE0-D3(BJ) and 86.0 in r²SCAN-D4. As free-energy barriers, in ωB97M-V, 8 differences between them of over 0.2 eV (0.68 on average) were 29% off, and 100% had the right sign. So ωB97M-V missed our pass mark (tenfold, with differences under 50% off and 85% right in sign). No transition metal's rate was checked, nor the slowing at low pressure. These rates aren't in the simulation.", "TiI4": {"fastest_at_400_°C": "TiI4 → TiI3 + I", "doubts": ["Some of these results are doubtful; see the notes after them."], "log10 of a ceiling on the calculated channels' forward rate per second at 200, 300 and 400 °C": {"ωB97M-V": [-5.8, -2.7, -0.6], "PBE0-D3(BJ)": [-9.5, -5.7, -3.1], "r²SCAN-D4": [-12.3, -7.9, -4.9], "ωB97M(2)": [-12.8, -8.3, -5.2], "CCSD(T)": [-11.4, -7.2, -4.3]}, "notes_on_the_results": {"doubts": ["ωB97M-V's energy of TiI4 → TiI3 + I is 59 kJ/mol below CCSD(T)'s 280 (both electronic), so the main value is unsure."]}}, "SiH4": {"fastest_at_400_°C": "SiH4 → SiH2 + H2", "doubts": ["This molecule is one of the check's. At 837 °C and high pressure, ωB97M-V's rate for single molecules is 7.4 times too slow."], "log10 of the calculated channels' forward rate per second at 200, 300 and 400 °C": {"ωB97M-V": [-13.9, -9.4, -6.3], "PBE0-D3(BJ)": [-14.8, -10.2, -6.9], "r²SCAN-D4": [-15.2, -10.5, -7.2], "ωB97M(2)": [-14.9, -10.2, -7.0], "CCSD(T)": [-14.4, -9.8, -6.7]}}}}, "simulated_growth": {"about": "Simulated every 25 °C. Growth is the metal's atoms a nm² in the last cycle, and counts from 0.15. It's unlimited, as in chemical vapour deposition, if it's over 30 or if a dose of the precursor by itself still deposits over a quarter as much after 200 to 1,900 s of it, on the shared steps, which lack any traps or routes that this cycle's add. That deposit may then still be changing, by tenfold or more. What one reactant deposits otherwise is named at about that share, and etching is a net loss of the metal. Such rates assume an endless supply of gas. Self-limited growth needn't be saturated, since the cycle may clear the residues that stop a reactant by itself. A window is where growth is self-limited, the metal's share of the deposit is within 9 at.% of the film's, the precursor doesn't go on depositing with its residues, and no foreign solid is named. One is named only if it's favoured at the end of every dose (in unlimited growth, of the precursor's), among the elements and the incomplete set of compounds, nearly all binary, that were calculated. The face also has to hold over one atom a nm² of each of its foreign elements, even if only in whole ligands, so a solid may be favoured within a window too. Of several, the one that gains most for each of its atoms is named, though another may be more stable. All four functionals put every checked deposition from a halide, a carbonyl or RuO4 too far uphill, by about half of its enthalpy's mean size, so a lack of growth, or etching, may be false even where they agree.", "doubt": "Up to 400 °C the film is etched as TiI3 (which is assumed to be as volatile as TiBr3) in only some functionals (375 to 400 °C in RPBE), so that may be their error. Near or below the simulated amounts of Si*, DFT's layers rebuild the face or react, so their saturation is unsure, and a real face may go on reacting. Whether rev-vdW-DF2 has a window rests on which adsorbates are assumed to crowd each other.", "rev-vdW-DF2": {"°C": [100, 150, 200, 250, 300, 350, 400], "Ti in a cycle": [0, 0, 0, 0, 0.11, 1.9, 2.4], "Si in a cycle": [0, 0, 0, 0, 0.21, 3.9, 4.8], "Ti from the precursor alone": [0, 0, 0, 0, 0.0053, -0.0093, -0.044], "at_300_°C_where_the_cycles_give_no_growth": {"left_on_each_nm2": {"Si*": 15, "TiI3*": 1.2, "TiI2*": 1.0, "I*": 0.83}, "most_limiting_step": "TiI* → Ti* + I*, in the dose and purge of SiH4. Its barrier on the bare face is 0.69 eV. Made ten times faster both ways, it raises the growth a few cycles later from 0.11 to 0.53, the most of 15 tried that pile up no residue. Over the last 20 of 200 more cycles the mean growth is 0.53 with that haste, and 0.11 without. It makes a bare adatom, which real growth may not need."}}, "r²SCAN+rVV10": {"outcomes": {"50 to 350 °C": "no growth of TiSi2", "375 to 450 °C": "self-limited growth", "475 °C": "no growth of TiSi2", "500 to 650 °C": "etching; a dose converts or removes nearly all of the main solid within reach, so the amounts may depend on that assumed depth"}, "°C": [100, 150, 200, 250, 300, 350, 400], "Ti in a cycle": [0, 0, 0, 0, 0, 0.15, 1.4], "Si in a cycle": [0, 0, 0, 0, 0.008, 0.3, 2.8], "Ti from the precursor alone": [0, 0, 0, 0, -0.027, "etches all within reach", "etches all within reach"], "at_350_°C_where_the_cycles_give_no_growth": {"left_on_each_nm2": {"Si*": 14, "TiI3*": 1.2, "I*": 1.2, "TiI2*": 0.78}, "most_limiting_step": "TiI* → Ti* + I*, in the dose and purge of SiH4. Its barrier on the bare face is 0.78 eV. Made ten times faster both ways, it raises the growth a few cycles later from 0.15 to 0.71, the most of 15 tried that pile up no residue. Over the last 20 of 200 more cycles the mean growth is 0.71 with that haste, and 0.15 without. It makes a bare adatom, which real growth may not need."}}, "optB88-vdW": {"°C": [100, 150, 200, 250, 300, 350, 400], "Ti in a cycle": [0, 0, 0, 0, 0.18, 1.7, 2.2], "Si in a cycle": [0, 0, 0, 0, 0.37, 3.5, 4.5], "Ti from the precursor alone": [0, 0, 0, 0, 0, -0.029, "etches all within reach"], "at_275_°C_where_the_cycles_give_no_growth": {"left_on_each_nm2": {"Si*": 14, "TiI2*": 1.3, "TiI3*": 0.95, "I*": 0.79}, "most_limiting_step": "TiI* → Ti* + I*, in the dose and purge of SiH4. Its barrier on the bare face is 0.68 eV. Made ten times faster both ways, it raises the growth a few cycles later from 0.013 to 0.17, the most of 15 tried that pile up no residue. Over the last 20 of 200 more cycles the mean growth is 0.17 with that haste, and 0.013 without. It makes a bare adatom, which real growth may not need."}}, "RPBE": {"outcomes": {"50 to 225 °C": "no growth of TiSi2", "425 to 650 °C": "etching; a dose converts or removes nearly all of the main solid within reach, so the amounts may depend on that assumed depth"}, "°C": [100, 150, 200, 250, 300, 350, 400], "Ti in a cycle": [0, 0, 0, 0.16, 1.2, 0.5, -3.7], "Si in a cycle": [0, 0, 0.0053, 0.32, 2.5, 1.0, -7.4], "Ti from the precursor alone": [0, 0, 0, -0.067, "etches all within reach", "etches all within reach", "etches all within reach"], "at_225_°C_where_the_cycles_give_no_growth": {"left_on_each_nm2": {"Si*": 14, "TiI2*": 2.8, "I*": 0.19}, "most_limiting_step": "TiI* → Ti* + I*, in the dose and purge of SiH4. Its barrier on the bare face is 0.69 eV. Made ten times faster both ways, it raises the growth a few cycles later from 0.019 to 0.093, the most of 11 tried that pile up no residue. Over the last 20 of 200 more cycles the mean growth is 0.093 with that haste, and 0.019 without. It makes a bare adatom, which real growth may not need."}}, "rev-vdW-DF2, if every adsorbate crowds every other": {"50 to 650 °C": "no growth of TiSi2"}}, "one_simulated_cycle": {"about": "Cycle 4 of rev-vdW-DF2's simulation at 375 °C, on each nm². Only the largest amounts are given.", "doses": [{"dose": "TiI4", "gases_given_off_less_taken_up": {"TiI4(g)": -2.9, "SiI2(g)": 2.8, "SiI4(g)": 0.64, "TiI3(g)": 0.55}, "left_after_its_purge": {"Si*": 6.0, "I*": 5.3, "SiI*": 1.7, "TiI2*": 0.063}, "change_in_solids": {"TiSi2(s)": 2.0, "TiSi(s)": 0.18}}, {"dose": "SiH4", "gases_given_off_less_taken_up": {"H2(g)": 17, "SiH4(g)": -8.6, "SiH3I(g)": 0.31, "SiI4(g)": 0.18, "SiI2(g)": 0.18, "TiI4(g)": 0.073, "SiHI3(g)": 0.014}, "left_after_its_purge": {"Si*": 15, "I*": 5.4}, "change_in_solids": {"TiSi2(s)": 0.26, "TiSi(s)": -0.18}}]}, "simulated_window_up_to_400_°C": {"rev-vdW-DF2": "325 to 400 °C", "r²SCAN+rVV10": "375 to 400 °C", "optB88-vdW": "300 to 400 °C", "RPBE": "250 to 350 °C", "agreement": "All have one, but no temperature is in all of them.", "rev-vdW-DF2, if every adsorbate crowds every other": "none", "rev-vdW-DF2, if the steps whose tops weren't found have no barrier": "325 to 400 °C", "rev-vdW-DF2, if a metal atom can join or leave the film with one halogen, as at a kink": "200 to 400 °C"}}